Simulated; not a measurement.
{"formula": "KDyMgCl6", "space_group": "P-31c", "property": "relaxed structure and formation energy", "method": {"name": "r²SCAN+rVV10", "program": "our DFT code"}, "notes": ["A learned potential took the relaxation's first steps, and DFT finished it. No distortion of lower symmetry was looked for, except any that an order of spins or orbitals brings, so the crystal may be unstable against one.", "The hull is built from a list of measured and predicted phases of these elements, in the same method. Most of those were relaxed by a learned potential and then loosely by DFT, which in a few left the potential's cell as it was.", "The formation energy is relative to bcc K, hcp Dy (taken without spin, though weak 5d moments would lower that metal by about 20 meV per atom in r²SCAN with 4f frozen), hcp Mg and Cl₂ molecules.", "Our list of phases has no other structure of this formula, so none was compared.", "Dy is calculated as trivalent, with its 4f electrons held in the core, so their moment and levels are left out. Its PAW file is pslibrary's, regenerated with an added f projector that was set by agreement with VASP.", "Holding 4f in the core leaves false steps in formation energy from one lanthanide to the next. The energy above the hull mostly cancels these steps. A frozen 4f shell overstates the lanthanides' contraction. In our r²SCAN tests against measured cells, insulators' volumes were typically 2% too large with Pr or Nd and 1 to 2% too small with Dy to Tm, against 0.5% too large with Y, La or Lu.", "The gap in r²SCAN+rVV10 is usually too narrow, but the 4f levels that are left out, above all Pr's and Tb's, can really lie inside a wide gap, and make the real one narrower still."], "structure": {"cell": {"a": 6.688, "c": 13.172}, "sites": [["K", "2b", 0, 0, 0], ["Dy", "2c", "1/3", "2/3", 0.25], ["Mg", "2d", "2/3", "1/3", 0.25], ["Cl", "12i", 0.0144, 0.3778, 0.6391]], "relaxed_in": "r²SCAN+rVV10", "before_relaxation": {"source": "a calculated one from the Alexandria database", "space_group": "P-31c", "cell": {"a": 6.778, "c": 13.825}, "sites": [["K", "2b", 0, 0, 0], ["Dy", "2c", "1/3", "2/3", 0.25], ["Mg", "2d", "2/3", "1/3", 0.25], ["Cl", "12i", 0.0131, 0.3791, 0.6435]]}}, "values": {"formation_energy_eV_per_atom": -2.47, "energy_above_hull_meV_per_atom": 22, "band_gap_eV": 5.86, "gap_is_direct": false, "least_direct_gap_eV": 5.89, "density_g_per_cm3": 2.85, "volume_Å3_per_atom": 28.35, "magnetic_order_without_4f_moments": "none", "dimensions_of_bonding": 3, "is_polar": false, "nearest_neighbours_Å": {"Mg–Cl": 2.51, "Dy–Cl": 2.63, "K–Cl": 3.08}, "neighbours": {"K": "6 Cl at 3.08 Å [KCl₆ octahedron]", "Dy": "6 Cl at 2.63 Å [DyCl₆ octahedron, angles 80 to 96°]", "Mg": "6 Cl at 2.51 Å [MgCl₆ octahedron, angles 85 to 96°]", "Cl": "1 Mg at 2.51 Å, 1 Dy at 2.63 Å and 1 K at 3.08 Å"}, "shortest_distances_of_other_pairs_Å": {"Dy–Mg": 3.86}, "lowest_mixture_of_other_formulas": [{"formula": "K2DyCl5", "space_group": "Pnma", "share_of_atoms": 0.444, "formation_energy_eV_per_atom": -2.576, "structure_is_from": "the Materials Project"}, {"formula": "MgCl2", "space_group": "R-3m", "share_of_atoms": 0.333, "formation_energy_eV_per_atom": -2.229, "structure_is_from": "the Materials Project"}, {"formula": "DyCl3", "space_group": "Cmcm", "share_of_atoms": 0.222, "formation_energy_eV_per_atom": -2.717, "structure_is_from": "the Materials Project"}], "energy_above_that_mixture_meV_per_atom": 22}, "notes_on_the_results": {"notes": ["Through its 6 Cl, Dy shares edges with 3 Mg. Through its 6 Cl, Mg shares edges with 3 Dy. That count leaves out K.", "No moments survive from a start with parallel spins.", "The band gap is indirect, from a point near k = (0.39, 0, 0) to Γ. The least direct gap lies at Γ. Here k is in the reciprocal axes of the conventional cell."], "on_the_method": {"known_error": "On compounds with a large volume per atom in our tests, it missed measured formation enthalpies by 0.06 eV per atom and volumes by 1.7% on average. Its competing phases and elements may have used any of our builds. Put on one zero, their energies agreed within 0.13 meV per atom in nine of ten, but about one magnetic run in fifty ended in another state."}}, "run_times": {"relaxation_and_ground_state": ["The learned potential PET-OMat, first guess at the structure, which DFT may not use (18 atoms): 13 s on 4 vCPUs (AMD EPYC).", "Our DFT code, r²SCAN+rVV10 single point (18 atoms, 32 k-points, spin-polarised): 42 s on 4 vCPUs (Intel Xeon).", "Our DFT code, r²SCAN+rVV10 single point (18 atoms, 108 k-points): 7 s on 16 vCPUs (Intel Xeon).", "Our DFT code, r²SCAN+rVV10 relaxation (18 atoms, 32 k-points, 6 steps): 10 s on 16 vCPUs (Intel Xeon).", "Our DFT code, r²SCAN+rVV10 single point with band energies, 2 runs (18 atoms, 32 k-points): 8 s (bands at 25 k-points) and 8 s (bands at 15 k-points) on 16 vCPUs (Intel Xeon).", "Together these used 12 vCPU-minutes."]}}